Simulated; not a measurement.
{"material": "amorphous SiO₂/largely crystalline HfO₂ with an oxide layer of 75% Mo and 25% P", "family": "dipole layers between amorphous silica and largely crystalline hafnia", "design": {"dopant": "Mo", "codopant": "P", "share": 25}, "added_cations_1e14_per_cm2": {"Mo": 5.44, "P": 1.81}, "method": "Learned potentials made this structure. NEP89 quenched the two films, and PET-MAD relaxed them, and then, with every mass set to 25 u, melted the middle of the stack at 5000 K, held it at 3200 K for 4.5 ps, cooled it to 1400 K in 9 ps and then to 100 K, and relaxed it. r²SCAN at 500 eV (PAW, Γ point, dipole correction) then relaxed it for up to 12 steps, towards 0.12 eV/Å. Atoms tagged 0 stayed where the potentials put them, and those tagged 2 moved as one body. The undoped stacks' and crystalline oxides' values were calculated beforehand in the DFT code, with the same PAW files. A threshold shift is the vacuum step of a blank, which is the same stack with a layer of HfO₂, less this stack's. In trials with P alone, no chain of bonds joined the silica to the hafnia in 3 of 16 cells. The shift of such a cell is that of two separate faces with the oxide between them, and not of a bonded gate stack.", "check_against_measurements": "This method missed its check: for six elements, differences between mean shifts were 0.32 V off, where 0.25 was allowed and predicting no change gives 0.44. That supports a large change's direction, and not its size. The other quantities are unchecked. No measured shift was compared for Mo. No measured shift was compared for P.", "limits": "There is no silicon channel, gate metal or fixed charge, and the layer was put at the interface by hand. The potentials have no explicit long-range electrostatics. PET-MAD's energies favour large dipoles more than r²SCAN's do, so it probably exaggerates differences between layers. The slab's free faces can set its gap. The melt's height is fixed by an assumed volume for each oxide, which the added thickness mostly repeats.", "note": "This is one small glass. Its step scatters from glass to glass by 0.6 to 1.2 V, depending on the layer, so only the mean of many is a prediction. A state's shares are as the DFT code divides it among the atoms, and another division would give other shares.", "zero_of_the_shifts": "The blank only adds HfO₂ to HfO₂, which should shift nothing, yet its vacuum step lies 0.26 ± 0.05 V from that of the stack with no layer, for an unknown cause. So the zero of these shifts is unsure by about that much, and those from the blank were mostly more negative than the measured ones. This layer's mean shift is negative from the blank and positive from the stack with no layer, so the calculation doesn't show which way it moves a threshold.", "r2SCAN": {"vacuum_step_hafnia_less_silica_eV": -4.378, "slab_gap_eV": 0.417, "highest_filled_state_shares": {"O": 0.96, "Si": 0.04, "Hf": 0.0, "Mo": 0.0, "P": 0.0}, "lowest_empty_state_shares": {"O": 0.39, "Si": 0.01, "Hf": 0.03, "Mo": 0.57, "P": 0.0}, "threshold_shift_V": 2.602, "largest_force_left_eV_per_angstrom": 0.082, "dopants": {"Mo": {"effective_coordination_number": 3.98, "oxygen_bond_angstrom": 1.781, "share_of_its_oxygens_on_Si": 0.25, "share_of_its_oxygens_on_Hf": 0.46}, "P": {"effective_coordination_number": 3.88, "oxygen_bond_angstrom": 1.539, "share_of_its_oxygens_on_Si": 0.38, "share_of_its_oxygens_on_Hf": 0.5}}, "Si_O_Si_bridges": 43, "oxygens_on_one_Si": 11, "O_O_bonds": 0}, "structure_from_the_learned_potentials": {"cell_angstrom": [10.5, 10.5, 31.0], "elements": "O O Si O Si Si Si O O O O Si O O O O O O O Si O Si O Si O Si Si O O Si O Si O O O O O Si O O Si O Si Si O O Si O O O O Si Si O O O Si O Si O O O O O O O O Si O Si Si O O O O O Hf O O Hf Hf Hf O O Hf O O O O O Hf O O Hf Hf Hf Hf O O O O O Hf O Hf O O O Hf O O O O O O O Hf Hf Hf Hf Hf O Hf Hf O O O O O O Hf O O Hf O O O Hf O O Hf O O O O O O Mo O O Mo O O O O O Mo O O P O O Mo O O P Mo O O Mo O O O O O", "tags": "1010111001001001011010101001001001000011101110100000010011100111011000101121211111112112222112121211112112212112222211111121211111112111122111111111111111111111111111111111111", "positions_angstrom": [[3.609, 1.122, 9.836], [4.858, 1.587, 7.556], [4.988, 7.046, 9.611], [4.294, 5.002, 6.634], [0.575, 2.008, 12.447], [3.023, 1.119, 11.324], [1.922, 0.833, 15.095], [9.667, 4.363, 6.039], [8.791, 8.791, 8.182], [1.463, 1.477, 13.712], [9.619, 6.216, 7.702], [8.195, 3.984, 6.66], [4.854, 5.68, 10.622], [8.882, 0.385, 5.088], [7.023, 5.058, 6.303], [1.549, 1.792, 11.185], [2.601, 3.229, 5.823], [2.671, 9.922, 14.981], [8.153, 2.429, 10.565], [2.325, 1.642, 5.924], [2.697, 1.711, 16.216], [7.65, 1.052, 5.933], [5.275, 9.494, 12.15], [9.894, 7.629, 8.438], [3.846, 7.806, 10.73], [5.708, 5.776, 6.891], [1.197, 8.036, 6.163], [1.184, 5.767, 11.252], [0.794, 8.129, 7.76], [0.125, 5.529, 6.608], [6.274, 8.087, 10.11], [8.999, 10.402, 8.188], [2.305, 1.253, 7.527], [5.361, 3.205, 9.963], [0.942, 1.291, 5.181], [7.701, 0.554, 7.485], [5.988, 5.991, 8.479], [3.509, 1.893, 8.433], [7.498, 10.388, 11.194], [1.159, 3.769, 15.141], [4.148, 3.449, 13.032], [0.524, 9.231, 5.31], [6.617, 9.034, 11.386], [3.816, 8.818, 11.926], [0.358, 3.609, 12.623], [8.339, 3.732, 8.256], [1.389, 4.874, 12.566], [3.242, 3.494, 8.443], [4.696, 9.592, 6.999], [5.389, 7.23, 6.23], [7.774, 2.646, 5.88], [4.857, 0.524, 6.298], [4.173, 8.086, 6.907], [9.677, 4.618, 10.147], [3.883, 7.493, 8.401], [3.593, 0.827, 5.315], [8.285, 3.86, 9.852], [10.197, 8.708, 13.362], [10.138, 5.973, 10.85], [1.544, 5.079, 7.268], [6.196, 0.616, 5.4], [9.691, 1.191, 12.215], [3.911, 1.968, 12.406], [9.978, 7.34, 10.019], [0.556, 6.672, 5.542], [9.445, 0.398, 9.648], [2.904, 4.407, 12.635], [10.387, 0.167, 5.667], [2.803, 8.039, 6.046], [2.924, 4.26, 7.038], [8.676, 0.962, 10.944], [10.269, 0.291, 7.278], [9.859, 2.298, 21.05], [8.372, 0.821, 23.058], [6.068, 4.376, 24.089], [5.663, 2.176, 16.379], [1.794, 6.122, 25.066], [2.991, 7.884, 21.37], [10.249, 2.674, 17.35], [1.914, 6.1, 21.115], [5.663, 9.426, 19.961], [3.904, 3.282, 16.565], [5.102, 5.035, 17.535], [8.408, 7.921, 23.191], [9.479, 0.874, 24.843], [7.386, 2.719, 21.423], [7.916, 6.09, 21.477], [6.067, 0.876, 24.096], [8.265, 2.624, 25.19], [3.123, 7.874, 25.027], [6.956, 6.128, 23.471], [9.506, 9.168, 17.148], [4.069, 9.972, 19.005], [1.794, 9.62, 25.069], [4.02, 7.878, 23.167], [6.957, 2.625, 23.471], [1.35, 2.819, 21.433], [8.263, 6.118, 25.186], [5.035, 6.158, 22.604], [5.636, 4.581, 20.312], [9.885, 9.772, 21.335], [0.346, 4.635, 21.519], [9.48, 4.374, 24.831], [7.03, 9.287, 18.274], [5.548, 2.481, 20.278], [3.119, 0.872, 25.017], [0.042, 2.616, 24.127], [7.83, 3.97, 16.19], [6.957, 9.626, 23.474], [8.44, 4.278, 23.148], [2.58, 6.154, 23.215], [8.262, 9.62, 25.196], [0.041, 6.121, 24.13], [0.041, 9.62, 24.139], [6.066, 7.876, 24.098], [0.754, 4.369, 25.903], [4.054, 4.444, 23.189], [4.06, 0.88, 23.113], [2.886, 1.056, 19.226], [8.873, 4.228, 21.055], [0.571, 4.357, 18.402], [4.224, 2.476, 18.636], [9.479, 7.874, 24.839], [8.969, 7.838, 21.257], [3.121, 4.376, 25.015], [0.91, 6.185, 19.258], [1.65, 0.781, 20.912], [2.57, 9.711, 23.15], [4.031, 1.27, 20.956], [7.398, 9.267, 21.363], [0.555, 7.752, 17.987], [5.048, 9.612, 22.368], [0.753, 0.874, 25.913], [8.542, 0.782, 20.985], [9.03, 0.144, 18.962], [5.762, 7.381, 19.53], [2.913, 4.309, 21.482], [1.793, 2.621, 25.064], [0.752, 7.868, 25.911], [2.527, 2.455, 23.165], [1.376, 9.306, 21.293], [0.394, 7.454, 21.664], [9.263, 4.502, 19.179], [5.067, 2.701, 22.555], [4.224, 3.512, 14.643], [4.69, 8.31, 15.924], [8.656, 7.077, 14.954], [8.949, 7.558, 13.352], [9.03, 8.032, 19.161], [5.496, 4.081, 12.348], [1.425, 5.378, 15.562], [1.772, 7.936, 16.473], [3.365, 5.981, 19.51], [7.431, 8.193, 12.542], [1.078, 0.587, 18.199], [7.017, 2.885, 18.712], [7.261, 2.591, 16.975], [0.374, 0.501, 15.671], [3.107, 6.173, 15.28], [5.668, 4.379, 10.78], [1.64, 2.991, 19.454], [7.184, 4.794, 10.631], [5.036, 5.774, 19.14], [9.291, 6.115, 12.238], [2.815, 10.09, 11.824], [8.527, 9.275, 18.348], [3.218, 8.116, 15.169], [8.301, 1.096, 16.642], [0.131, 5.811, 16.805], [10.153, 0.933, 17.236], [0.987, 5.916, 13.826], [2.348, 4.512, 17.186], [3.426, 8.028, 13.353], [1.343, 8.854, 19.358], [6.574, 0.728, 20.134]]}, "structure_after_r2SCAN": {"cell_angstrom": [10.5, 10.5, 31.0], "elements": "O O Si O Si Si Si O O O O Si O O O O O O O Si O Si O Si O Si Si O O Si O Si O O O O O Si O O Si O Si Si O O Si O O O O Si Si O O O Si O Si O O O O O O O O Si O Si Si O O O O O Hf O O Hf Hf Hf O O Hf O O O O O Hf O O Hf Hf Hf Hf O O O O O Hf O Hf O O O Hf O O O O O O O Hf Hf Hf Hf Hf O Hf Hf O O O O O O Hf O O Hf O O O Hf O O Hf O O O O O O Mo O O Mo O O O O O Mo O O P O O Mo O O P Mo O O Mo O O O O O", "tags": "1010111001001001011010101001001001000011101110100000010011100111011000101121211111112112222112121211112112212112222211111121211111112111122111111111111111111111111111111111111", "positions_angstrom": [[3.554, 1.073, 9.829], [4.858, 1.587, 7.556], [4.976, 6.971, 9.586], [4.294, 5.002, 6.634], [0.472, 1.825, 12.447], [2.957, 0.993, 11.299], [1.761, 0.466, 15.04], [9.667, 4.363, 6.039], [8.791, 8.791, 8.182], [1.306, 1.213, 13.72], [9.619, 6.216, 7.702], [8.195, 3.984, 6.66], [4.801, 5.583, 10.595], [8.882, 0.385, 5.088], [7.023, 5.058, 6.303], [1.464, 1.632, 11.204], [2.601, 3.229, 5.823], [2.459, 9.536, 14.997], [8.116, 2.394, 10.558], [2.325, 1.642, 5.924], [2.543, 1.353, 16.151], [7.65, 1.052, 5.933], [5.216, 9.369, 12.226], [9.894, 7.629, 8.438], [3.811, 7.695, 10.737], [5.708, 5.776, 6.891], [1.197, 8.036, 6.163], [1.145, 5.656, 11.326], [0.794, 8.129, 7.76], [0.125, 5.529, 6.608], [6.238, 8.01, 10.158], [8.999, 10.402, 8.188], [2.305, 1.253, 7.527], [5.312, 3.093, 10.021], [0.942, 1.291, 5.181], [7.701, 0.554, 7.485], [5.988, 5.991, 8.479], [3.509, 1.893, 8.433], [7.36, 10.376, 11.162], [1.0, 3.471, 15.172], [4.086, 3.296, 13.043], [0.524, 9.231, 5.31], [6.56, 8.982, 11.407], [3.771, 8.691, 11.931], [0.294, 3.432, 12.659], [8.339, 3.732, 8.256], [1.306, 4.701, 12.596], [3.242, 3.494, 8.443], [4.696, 9.592, 6.999], [5.389, 7.23, 6.23], [7.774, 2.646, 5.88], [4.857, 0.524, 6.298], [4.173, 8.086, 6.907], [9.626, 4.59, 10.192], [3.883, 7.493, 8.401], [3.593, 0.827, 5.315], [8.245, 3.829, 9.847], [10.188, 8.608, 13.515], [10.12, 5.944, 10.86], [1.544, 5.079, 7.268], [6.196, 0.616, 5.4], [9.563, 1.068, 12.233], [3.82, 1.83, 12.417], [10.004, 7.31, 10.029], [0.556, 6.672, 5.542], [9.407, 0.351, 9.676], [2.82, 4.258, 12.741], [10.387, 0.167, 5.667], [2.803, 8.039, 6.046], [2.924, 4.26, 7.038], [8.577, 0.909, 10.926], [10.269, 0.291, 7.278], [9.746, 1.744, 21.186], [8.245, 0.254, 23.168], [5.944, 3.81, 24.192], [5.556, 1.747, 16.406], [1.669, 5.556, 25.169], [2.867, 7.316, 21.486], [10.175, 2.187, 17.406], [1.793, 5.544, 21.197], [5.612, 8.851, 19.995], [3.79, 2.849, 16.54], [5.037, 4.504, 17.629], [8.288, 7.363, 23.293], [9.354, 0.308, 24.947], [7.259, 2.167, 21.529], [7.814, 5.524, 21.6], [5.942, 0.31, 24.199], [8.14, 2.058, 25.293], [2.998, 7.308, 25.13], [6.832, 5.562, 23.574], [9.439, 8.712, 17.25], [3.988, 9.426, 19.146], [1.669, 9.054, 25.172], [3.89, 7.312, 23.27], [6.832, 2.059, 23.574], [1.259, 2.266, 21.497], [8.138, 5.552, 25.289], [4.916, 5.595, 22.712], [5.528, 4.014, 20.414], [9.748, 9.214, 21.466], [0.243, 4.074, 21.649], [9.356, 3.808, 24.934], [6.968, 8.787, 18.353], [5.4, 1.926, 20.339], [2.994, 0.306, 25.12], [-0.083, 2.05, 24.23], [7.777, 3.483, 16.386], [6.832, 9.06, 23.577], [8.318, 3.708, 23.259], [2.46, 5.584, 23.329], [8.137, 9.054, 25.3], [-0.084, 5.555, 24.233], [-0.084, 9.054, 24.242], [5.941, 7.31, 24.201], [0.629, 3.803, 26.006], [3.927, 3.879, 23.292], [3.93, 0.325, 23.215], [2.763, 0.49, 19.3], [8.782, 3.658, 21.148], [0.506, 3.871, 18.425], [4.096, 1.895, 18.7], [9.354, 7.308, 24.942], [8.854, 7.282, 21.351], [2.996, 3.81, 25.118], [0.832, 5.669, 19.353], [1.493, 0.227, 20.979], [2.426, 9.151, 23.26], [3.841, 0.787, 21.06], [7.259, 8.693, 21.472], [0.49, 7.27, 18.043], [4.905, 9.058, 22.513], [0.629, 0.308, 26.016], [8.425, 0.243, 21.088], [8.933, -0.351, 19.091], [5.707, 6.812, 19.603], [2.818, 3.758, 21.575], [1.668, 2.055, 25.167], [0.628, 7.302, 26.014], [2.392, 1.903, 23.277], [1.246, 8.758, 21.394], [0.268, 6.9, 21.763], [9.207, 3.955, 19.292], [4.937, 2.129, 22.691], [4.16, 3.246, 14.676], [4.567, 8.036, 15.902], [8.555, 6.944, 14.98], [8.905, 7.499, 13.41], [8.945, 7.54, 19.261], [5.402, 4.001, 12.38], [1.313, 5.057, 15.618], [1.665, 7.529, 16.54], [3.289, 5.424, 19.616], [7.445, 8.214, 12.57], [0.991, 0.068, 18.206], [6.901, 2.304, 18.823], [7.144, 2.084, 17.07], [0.215, 0.12, 15.645], [3.032, 5.841, 15.329], [5.609, 4.293, 10.799], [1.521, 2.481, 19.525], [7.122, 4.717, 10.661], [4.954, 5.213, 19.232], [9.294, 6.099, 12.268], [2.772, 9.962, 11.83], [8.468, 8.792, 18.452], [3.114, 7.75, 15.138], [8.193, 0.588, 16.755], [0.024, 5.402, 16.918], [10.064, 0.452, 17.244], [0.904, 5.674, 13.927], [2.268, 4.087, 17.215], [3.377, 7.818, 13.34], [1.274, 8.343, 19.468], [6.434, 0.175, 20.29]]}, "run_times": ["melt and quench of 2 cells with the learned potential PET-MAD, 64 runs (175 atoms): 2,249 to 5,786 s each on 4 vCPUs (AMD EPYC, Intel Xeon).", "r²SCAN relaxation, 127 runs (175 atoms): 171 to 1,363 s each on 16 vCPUs (AMD EPYC, Intel Xeon).", "HSE06 single point, 3 runs (175 atoms): 626 to 751 s each on 16 vCPUs (AMD EPYC).", "r²SCAN relaxation (175 atoms): 1,046 s on 16 vCPUs (Intel Xeon)."]}